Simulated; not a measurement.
{"formula": "InGa7O12", "space_group": "P-1", "property": "band gap under pressure", "method": {"name": "r²SCAN, from cells of slightly less and more volume with the shape and atoms relaxed, at 0 K", "program": "dft", "known_error": "In our tests of r²SCAN on nine mostly stiff crystals without moments, the gap's dE/d ln V was on average 1.0 eV from the measured one and its dE/dP 7 meV per GPa, though a soft crystal's error per GPa can be many times that."}, "notes": ["The remaining notes are on the crystal's structure and ground state.", "The gap in r²SCAN is typically 20 to 30% too narrow, by our tests."], "values": {"gap_slope_with_pressure_meV_per_GPa": 45.4, "gap_slope_with_log_volume_eV": -7.83, "least_direct_gap_slope_with_log_volume_eV": null, "hydrostatic_bulk_modulus_GPa": 173}, "structure": {"cell": {"a": 7.648, "b": 7.747, "c": 8.508, "alpha": 72.23, "beta": 75.52, "gamma": 67.08}, "sites": [["In", "2i", 0.0227, 0.2895, 0.2882], ["Ga", "2i", 0.0923, 0.0959, 0.7071], ["Ga", "2i", 0.1645, 0.6662, 0.0469], ["Ga", "2i", 0.2274, 0.4593, 0.4589], ["Ga", "2i", 0.2801, 0.0402, 0.0355], ["Ga", "2i", 0.3498, 0.8414, 0.4509], ["Ga", "2i", 0.4175, 0.4071, 0.7948], ["Ga", "2i", 0.4774, 0.2107, 0.2099], ["O", "2i", 0.0352, 0.3173, 0.536], ["O", "2i", 0.0561, 0.2724, 0.0384], ["O", "2i", 0.1259, 0.8711, 0.1334], ["O", "2i", 0.1369, 0.8988, 0.6093], ["O", "2i", 0.2163, 0.4606, 0.6877], ["O", "2i", 0.2259, 0.4456, 0.2201], ["O", "2i", 0.3023, 0.0197, 0.8104], ["O", "2i", 0.3021, 0.0537, 0.2687], ["O", "2i", 0.3708, 0.6182, 0.8786], ["O", "2i", 0.3724, 0.6361, 0.3702], ["O", "2i", 0.4452, 0.2248, 0.4411], ["O", "2i", 0.4649, 0.1912, 0.973]], "relaxed_in": "r²SCAN", "starting_structure": "an ordered model of a disordered alloy, made by putting other elements into a structure from the Materials Project or the Crystallography Open Database and relaxing it with the learned potential PET-OMat"}, "ground_state": {"method": "r²SCAN", "program": "dft", "energy_above_hull_meV_per_atom": 7, "band_gap_eV": 2.79, "magnetic_order": "none"}, "notes_on_the_results": {"notes": ["With 2% less and more volume (steps of 0.02 in ln V), and the shape and atoms relaxed, the pressure changes by +3.58 and −3.32 GPa, which is a bulk modulus of 173 GPa. Each 1% of volume changes a by 0.37%, b by 0.39% and c by 0.27%, and the angles too.", "The r²SCAN gap changes by +156 meV when squeezed and by −158 meV when stretched, so dE/d ln V is −7.83 eV and dE/dP is 45.4 meV per GPa.", "The least direct gap is given no slope, since the cell folds the bands of a smaller one."]}, "run_times": {"this_property": ["r²SCAN relaxation in a fixed cell, 9 runs (40 atoms, 100 k-points): from 35 s (1 step) to 87 s (5 steps) on 16 vCPUs (AMD EPYC), summing to 9.5 min.", "r²SCAN single point with band energies, 3 runs (40 atoms, 3×3×3 k-mesh, bands at 54 k-points): 18 to 21 s each on 16 vCPUs (AMD EPYC), summing to 60 s.", "Together these used 2.8 vCPU-hours."]}}